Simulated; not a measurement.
{"material": "amorphous Si₅₃C₄₇ at 2.259 g/cm³", "family": "covalent amorphous films", "design": {"base": "C", "second": "Si", "second_percent": 53, "third": null, "third_percent": 0, "fourth": null, "fourth_percent": 0, "packing": 88}, "nominal_atomic_percent": {"C": 47.0, "Si": 53.0}, "method": "One cell of this glass, which learned potentials quenched from the melt and DFT then relaxed. One cell's values scatter about the glass's. Springs hindered gas molecules from forming while it was hot, and where there is Si they also hinder any O from bonding to C or H. The density is an input. So fast a quench leaves far more dangling bonds than a real film has, and the composition may really crystallise or unmix. VASP then calculated the cells in r²SCAN+rVV10 at one k-point, without spin. A cell counts as relaxed if no force is over 0.15 eV/Å. A learned potential proposes how the ions follow a strain or a field, and directions in which it slides are pinned. That can leave one cell's modulus a fifth too high. The moduli are Voigt's averages, an upper bound. Neighbours are counted within 0.4 Å of the sum of their covalent radii but not across four-membered rings, and their means are over the atoms other than hydrogen. The mean bond length averages each kind of bond's median, and leaves out bonds to hydrogen. The formation energy is from the elements' crystals and molecules, whose runs had their own cutoff and k-meshes, with no correction. The electrons' responses are plain r²SCAN's. The spectrum is of independent electrons on a finer mesh, with the empty bands raised by HSE06's shift. The index is at 633 nm, from ε∞ in a finite field, with that spectrum's dispersion. A defect's absorption can pull a cell's index below √ε∞.", "check_against_measurements": {"summary": "Against measurements on deposited films, at their measured densities, this method's mean error, and its root-mean-square error in a change, were: Young's modulus 15% high and 31% (9 cases, and 4 with no value); index 31% high and 76% (10 cases, and 7 with no value); dielectric constant κ 4% low and 23% (13 cases, and 1 with no value). Over amorphous materials of all sorts, they were 1% high and 2% for 50 bond lengths, and 1% high and 13% for 53 coordination numbers. The index did no better than predicting no change. No formation energy or thermal conductivity was compared.", "properties": {"Young's modulus": {"bar": "missed, with an error in a change of 31%, against a bar of 22% and 143% for predicting no change", "least_change_taken_as_resolved": "37%"}, "dielectric constant κ": {"bar": "missed, with an error in a change of 23%, against a bar of 15% and 40% for predicting no change", "least_change_taken_as_resolved": "27%"}, "mean bond length": {"bar": "missed, with an error in a change of 2.7% among films, against a bar of 2% and 22% for predicting no change", "least_change_taken_as_resolved": "4%"}, "mean coordination number": {"bar": "missed, with an error in a change of 13% (15% among films), against a bar of 10% and 69% for predicting no change", "least_change_taken_as_resolved": "17%"}}, "failed": {"refractive index": "an error in a change of 76%, against a bar of 3.5% and 18% for predicting no change"}}, "atoms_in_the_cell": {"C": 47, "Si": 53}, "density_g_per_cm3": 2.259, "youngs_modulus_gpa": 167.545, "mean_coordination": 3.74, "mean_bond_length_angstrom": 1.951, "formation_energy_ev_per_atom": 0.348, "pressure_gpa": -8.663, "bulk_modulus_gpa": 79.948, "shear_modulus_gpa": 72.8, "failures": [], "structure_from_the_learned_potential": {"cubic_cell_side_angstrom": 11.47, "positions_angstrom": {"C": [[10.119, 7.08, 0.765], [7.794, 6.707, 2.988], [7.71, 0.581, 2.312], [3.18, 1.249, 1.55], [6.801, 1.969, 7.966], [9.281, 1.348, 11.436], [6.412, 9.37, 3.439], [3.686, 3.484, 3.032], [11.241, 9.654, 0.11], [5.357, 2.961, 0.267], [9.626, 4.199, 3.658], [1.509, 5.42, 2.474], [0.637, 10.96, 8.599], [3.345, 9.668, 3.981], [8.276, 0.799, 10.716], [2.489, 3.867, 11.353], [8.145, 4.71, 0.793], [6.617, 3.703, 2.868], [2.217, 7.081, 5.075], [9.542, 9.353, 2.893], [10.975, 7.104, 4.81], [2.222, 1.089, 4.808], [0.843, 11.173, 2.53], [3.836, 1.685, 9.561], [10.099, 2.44, 8.96], [4.505, 6.587, 3.098], [8.861, 0.033, 7.473], [4.479, 2.034, 6.52], [10.437, 1.351, 4.796], [5.423, 11.308, 0.027], [0.767, 2.567, 2.727], [9.948, 5.643, 9.411], [5.68, 4.584, 5.468], [0.813, 1.33, 10.998], [5.137, 0.789, 3.917], [10.207, 4.193, 6.414], [1.141, 5.894, 7.48], [8.359, 8.825, 5.785], [10.789, 9.989, 6.041], [1.997, 4.029, 5.453], [7.554, 2.05, 5.249], [1.644, 8.033, 2.096], [1.17, 6.398, 10.926], [5.443, 7.694, 5.382], [6.158, 10.782, 6.288], [10.845, 3.969, 0.458], [1.46, 2.605, 7.854]], "Si": [[9.38, 2.803, 5.033], [3.03, 6.543, 1.884], [9.932, 7.666, 8.914], [2.626, 2.377, 6.202], [3.735, 3.059, 1.109], [9.871, 8.83, 4.791], [0.566, 1.126, 3.916], [0.481, 10.994, 10.353], [0.904, 9.852, 6.995], [9.242, 9.617, 7.135], [6.623, 9.21, 5.507], [3.782, 7.867, 4.468], [2.659, 5.664, 6.227], [0.12, 1.27, 8.015], [3.099, 5.82, 10.994], [1.046, 6.902, 3.549], [6.707, 3.743, 1.01], [3.581, 1.62, 3.399], [10.728, 10.52, 1.835], [6.168, 2.981, 6.212], [9.629, 5.349, 11.416], [10.362, 0.334, 6.284], [5.117, 4.567, 3.657], [7.144, 11.349, 0.493], [4.047, 11.055, 1.203], [1.045, 4.821, 0.62], [9.031, 7.691, 2.141], [0.371, 6.354, 9.208], [5.072, 6.076, 6.179], [10.676, 2.404, 10.794], [2.204, 9.802, 2.455], [9.914, 4.172, 8.279], [6.199, 7.477, 3.496], [8.455, 1.328, 8.836], [4.935, 10.477, 3.267], [10.546, 3.196, 2.241], [4.987, 1.459, 10.911], [7.843, 10.186, 2.618], [1.92, 3.91, 3.475], [9.703, 8.599, 11.06], [10.162, 5.418, 4.964], [4.783, 0.304, 5.747], [7.347, 0.6, 6.585], [2.213, 2.451, 9.886], [8.09, 4.902, 2.68], [2.711, 10.791, 5.453], [0.822, 7.433, 6.312], [1.358, 1.242, 1.426], [6.761, 1.763, 3.527], [9.424, 1.117, 1.813], [0.463, 7.792, 0.583], [0.704, 4.128, 6.857], [4.974, 1.795, 8.243]]}}, "structure_relaxed_by_dft": {"cubic_cell_side_angstrom": 11.47, "positions_angstrom": {"C": [[10.096, 7.106, 0.762], [7.822, 6.686, 3.037], [7.731, 0.482, 2.295], [3.203, 1.24, 1.544], [6.817, 1.974, 7.939], [9.297, 1.391, 11.458], [6.423, 9.373, 3.497], [3.689, 3.485, 3.032], [11.221, 9.668, 0.097], [5.348, 2.969, 0.234], [9.625, 4.18, 3.643], [1.502, 5.414, 2.475], [0.683, 10.977, 8.575], [3.355, 9.665, 3.945], [8.297, 0.864, 10.695], [2.48, 3.893, 11.344], [8.123, 4.712, 0.786], [6.612, 3.655, 2.853], [2.223, 7.068, 5.051], [9.59, 9.335, 2.924], [10.975, 7.1, 4.826], [2.213, 1.079, 4.806], [0.866, 11.166, 2.517], [3.819, 1.668, 9.552], [10.145, 2.435, 8.946], [4.515, 6.588, 3.104], [8.889, 0.031, 7.483], [4.472, 2.03, 6.519], [10.423, 1.31, 4.764], [5.446, 11.317, 0.006], [0.766, 2.559, 2.703], [9.882, 5.655, 9.41], [5.737, 4.584, 5.479], [0.828, 1.35, 10.98], [5.139, 0.778, 3.915], [10.177, 4.183, 6.404], [1.109, 5.898, 7.477], [8.354, 8.913, 5.749], [10.804, 9.979, 6.051], [1.97, 4.015, 5.428], [7.573, 2.027, 5.228], [1.627, 8.031, 2.076], [1.17, 6.417, 10.905], [5.444, 7.688, 5.392], [6.131, 10.781, 6.357], [10.819, 3.988, 0.47], [1.471, 2.64, 7.859]], "Si": [[9.369, 2.782, 5.017], [3.027, 6.546, 1.882], [9.893, 7.697, 8.97], [2.619, 2.378, 6.194], [3.724, 3.054, 1.126], [9.906, 8.826, 4.808], [0.572, 1.113, 3.899], [0.489, 10.996, 10.338], [0.933, 9.845, 7.0], [9.261, 9.614, 7.151], [6.599, 9.241, 5.52], [3.779, 7.871, 4.455], [2.644, 5.645, 6.211], [0.135, 1.288, 8.0], [3.026, 5.779, 11.039], [1.05, 6.903, 3.545], [6.704, 3.731, 0.995], [3.584, 1.614, 3.403], [10.755, 10.507, 1.825], [6.183, 2.952, 6.224], [9.607, 5.373, 11.409], [10.372, 0.323, 6.278], [5.14, 4.557, 3.674], [7.163, 11.436, 0.437], [4.047, 11.031, 1.169], [1.007, 4.827, 0.648], [9.063, 7.658, 2.191], [0.333, 6.369, 9.193], [5.036, 6.06, 6.133], [10.691, 2.415, 10.792], [2.204, 9.795, 2.427], [9.877, 4.17, 8.28], [6.223, 7.46, 3.534], [8.48, 1.347, 8.83], [4.949, 10.486, 3.236], [10.547, 3.199, 2.237], [4.969, 1.458, 10.884], [7.934, 10.22, 2.977], [1.916, 3.9, 3.463], [9.561, 8.711, 11.114], [10.176, 5.403, 4.94], [4.765, 0.287, 5.765], [7.362, 0.586, 6.593], [2.189, 2.458, 9.873], [8.08, 4.873, 2.677], [2.715, 10.778, 5.441], [0.838, 7.435, 6.309], [1.372, 1.235, 1.407], [6.747, 1.749, 3.521], [9.452, 1.078, 1.812], [0.433, 7.825, 0.565], [0.692, 4.128, 6.847], [4.977, 1.794, 8.234]]}}, "run_times": ["melt and quenches on learned NEPs in LAMMPS, and an anneal on PET-MAD-S 1.6, 6 runs (100 atoms): 2,216 to 4,347 s each on 4 vCPUs (AMD EPYC, Intel Xeon).", "r²SCAN+rVV10 relaxation in VASP, 5 runs (100 atoms): 418 to 1,612 s each on 16 vCPUs (AMD EPYC, Intel Xeon).", "r²SCAN response to a field in VASP, with no result, 2 runs: 42 to 52 s each on 16 vCPUs (Intel Xeon).", "r²SCAN+rVV10 elastic constants in VASP, 5 runs (100 atoms): 700 to 1,112 s each on 16 vCPUs (AMD EPYC, Intel Xeon).", "HSE06 levels in VASP, 3 runs (100 atoms): 110 to 172 s each on 16 vCPUs (AMD EPYC).", "r²SCAN optical spectrum in VASP, 3 runs (100 atoms): 472 to 583 s each on 16 vCPUs (AMD EPYC).", "r²SCAN response to a field in VASP (100 atoms): 1,251 s on 16 vCPUs (Intel Xeon).", "r²SCAN response to a field in VASP (again, by damped steps, as the Born charges had missed their sum rule) (100 atoms): 10,129 s on 16 vCPUs (AMD EPYC).", "r²SCAN+rVV10 force constants in VASP (100 atoms): 728 s on 16 vCPUs (AMD EPYC)."]}